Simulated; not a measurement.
{"formula": "Fe6Pd5Au", "space_group": "Immm", "property": "plasma frequency and Fermi velocity", "method": {"name": "r²SCAN", "program": "The DFT code and BoltzTraP2 26.3.1", "known_error": "In our tests on 28 metals, its plasma frequencies missed the measured ones by 13% in the median and were mostly too high, most of all in the magnets Fe and FeSn, at 1.7 and 2.6 times the measured."}, "notes": ["BoltzTraP2 interpolated the bands from 3789 irreducible k-points. The sums over the Fermi surface are at 300 K, without spin–orbit coupling. The plasma frequency is Drude's, unscreened. All electrons are taken to have one mean free path λ, which isn't calculated. Correlations that make electrons heavier are left out.", "These are the figures of the magnetic order that is given, and can change much with that order.", "The remaining notes are on the crystal's structure and ground state.", "r²SCAN puts the magnetic metals Cr, Fe and Co too low in energy beside many of their compounds, so one that has been made can seem unstable, most of all where that element is among its competing phases.", "r²SCAN can give a metal moments that are too large, or that the real one lacks, and can choose the wrong order."], "values": {"plasma_frequency_eV": 6.2, "rms_fermi_velocity_1e5_m_per_s": 5.87, "resistivity_times_mean_free_path_1e-16_ohm_m2": 9.54, "lowest_plasma_frequency_eV": 6.09, "highest_plasma_frequency_eV": 6.32, "resistivity_times_mean_free_path_along_best_axis_1e-16_ohm_m2": 8.89, "resistivity_times_mean_free_path_along_worst_axis_1e-16_ohm_m2": 10.2, "spin_polarisation_of_current_percent": 49}, "structure": {"cell": {"a": 3.828, "b": 7.589, "c": 11.476}, "sites": [["Fe", "4g", 0, 0.2448, 0], ["Fe", "8l", 0, 0.2526, 0.3319], ["Pd", "2b", 0, 0.5, 0.5], ["Pd", "4i", 0, 0, 0.1673], ["Pd", "4j", 0.5, 0, 0.3329], ["Au", "2c", 0.5, 0.5, 0]], "relaxed_in": "r²SCAN", "starting_structure": "a calculated one from the Alexandria database"}, "ground_state": {"method": "r²SCAN", "program": "dft", "energy_above_hull_meV_per_atom": 29, "magnetic_order": "ferromagnetic"}, "notes_on_the_results": {"notes": ["The plasma frequency is 6.32 eV along b, 6.19 along a and 6.09 along c, with a root mean square of 6.20.", "The resistivity times λ is 8.89 × 10⁻¹⁶ Ω m² along a, 9.65 along c and 10.2 along b, with a harmonic mean of 9.54.", "The mean plasma frequency is 5.35 eV for the majority spin and 3.13 eV for the minority spin, which add in squares. In these sums the two spins have 0.12 and 0.47 states per eV and atom, with root-mean-square velocities of 11.2 and 3.33 × 10⁵ m/s. With one relaxation time, the current's spin polarisation is 49%, in favour of the majority spin."]}, "run_times": {"this_property": ["r²SCAN single point with band energies, 30 runs (12 atoms, 540 k-points, spin-polarised): from 21 s (bands at 192 k-points) to 94 s (bands at 292 k-points) on 16 vCPUs, summing to 25 min.", "BoltzTraP2, band interpolation and Boltzmann transport, 4 runs (12 atoms): from 30 s (16 bands, 78 irreducible k-points) to 48 s (18 bands, 1,319 irreducible k-points) on 4 vCPUs, summing to 2.6 min.", "BoltzTraP2, band interpolation and Boltzmann transport (12 atoms, 18 bands, 3,789 irreducible k-points): 78 s on 32 vCPUs (Intel Xeon).", "Together these used 7.6 vCPU-hours."]}}